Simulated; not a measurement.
{"formula": "BaYF5", "space_group": "P2_1/m", "property": "orbital make-up of the electronic states", "method": {"name": "r²SCAN, with Löwdin's projections of the states", "program": "our DFT code", "known_error": "In our tests on 61 crystals, our DFT code and VASP agreed within 0.05 eV on a centre and 1 point on a share nine times in ten, but another choice of orbitals often changes a share by 10 to 60% of itself, and typically moves a centre by 0.1 eV, or by 0.3 for an early metal's d and 0.7 for a metal's p."}, "notes": ["Our DFT code projects the states on free atoms' orbitals, made orthogonal by Löwdin's method, and our own script averages over energy, so counts and shares are approximate.", "A shell's centre is the mean energy of the middle 80% of its filled states, over all its element's atoms, and its marks are the means around their 10% and 90% points. Its count includes its share of the bonds, so a formally empty shell has one too.", "What a shell has below the lowest energy that is counted, as in the 2s bands of N, O and F, is left out, so its count can be short.", "Energies are from the valence-band top, and states are counted down to −12 eV, or −17 for Ba 5p. A shell may have gaps between its marks, so its centre is a mean and needn't be a level. Weight in a distant band can pull a mark far out, and the centre too.", "The shares of the highest filled and the lowest empty state are means over any states that are degenerate with them. Those within 0.3 eV can differ, since a flatter band nearby can outweigh that state.", "The empty d shell of Ba is projected on for the shares, and not for the counts.", "The d shells of Ba and Y are wide enough to take in part of the neighbours' states, so their weight in the filled states can be too high.", "These states are calculated without spin–orbit coupling, which would split Ba 5p.", "The remaining notes are on the crystal's structure and ground state.", "The gap of a halide in r²SCAN is typically 25 to 35% too narrow, by our tests."], "caution": "Some of these results are doubtful; see the notes after them.", "values": {"filled_shells": {"Ba 5p": {"electrons_per_atom": 5.9, "centre_eV": -8.35, "lower_mark_eV": -8.5, "upper_mark_eV": -6.8}, "Y 4d": {"electrons_per_atom": 1.0, "centre_eV": -2.11, "lower_mark_eV": -2.7, "upper_mark_eV": -1.3}, "F 2p": {"electrons_per_atom": 5.7, "centre_eV": -1.34, "lower_mark_eV": -2.4, "upper_mark_eV": -0.5}}, "shares_within_0.3_eV_of_the_valence_band_top_percent": {"F 2p": 97, "Ba 5d": 1, "the rest": 2}, "shares_within_0.3_eV_of_the_conduction_band_bottom_percent": {"Y 4d": 22, "Ba 5d": 5, "F 2p": 3, "the rest": 70}, "shares_of_the_highest_filled_state_percent": {"F 2p": 96, "Ba 5d": 1, "the rest": 3}, "shares_of_the_lowest_empty_state_percent": {"Y 4d": 16, "Ba 5d": 4, "F 2p": 2, "the rest": 78}}, "structure": {"cell": {"a": 7.56, "b": 7.556, "c": 7.975, "beta": 91.12}, "sites": [["Ba", "2e", 0.1405, 0.25, 0.0344], ["Ba", "2e", 0.6675, 0.25, 0.763], ["Y", "2e", 0.2126, 0.25, 0.5203], ["Y", "2e", 0.6882, 0.25, 0.2419], ["F", "2e", 0.0225, 0.25, 0.723], ["F", "2e", 0.4842, 0.25, 0.0471], ["F", "2e", 0.5146, 0.25, 0.4604], ["F", "2e", 0.9342, 0.25, 0.3895], ["F", "4f", 0.1784, 0.5843, 0.9559], ["F", "4f", 0.2321, 0.0616, 0.316], ["F", "4f", 0.3405, 0.0462, 0.6903]], "relaxed_in": "r²SCAN", "starting_structure": "a calculated one from the Materials Project"}, "ground_state": {"method": "r²SCAN", "program": "our DFT code", "energy_above_hull_meV_per_atom": 62, "magnetic_order": "none"}, "notes_on_the_results": {"notes": ["The highest energy at which Ba 5p holds most of the states is −8.09 eV, and the next band begins 5.15 eV above that.", "The rest of the states lies in shells that aren't named, such as most elements' outer s, or in no orbital, as between the atoms. At the conduction-band bottom it is so large that the named shells are a poor description. Most metals' empty p shells aren't projected on, so their neighbours' counts and shares take in part of that weight.", "The remaining notes are on the crystal's structure and ground state.", "The crystal's relaxation began in space group P2_1 with 28 atoms in the primitive cell, and ended within 0.03 Å of the higher symmetry of space group P2_1/m.", "Another structure of this formula, one from the Materials Project in space group C2/c, lies 54 meV per atom below the crystal."]}, "run_times": {"this_property": ["Our DFT code, r²SCAN single point with density of states, 2 runs (28 atoms, 4×4×4 k-mesh, 448-point k-mesh for the density of states): 1.8 to 4.5 min each on 16 vCPUs.", "Of these, the runs added for the analysis of the shells (methods run: r²SCAN) used 29 vCPU-minutes.", "Of these, the runs added for the analysis of the band edges (methods run: r²SCAN) used 72 vCPU-minutes.", "A calculation may also rest on runs that weren't added for it."]}}